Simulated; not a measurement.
{"formula": "CaPdPtGe2", "space_group": "P4/nmm", "property": "surface energy and work function", "of": {"face": "(1 0 0)", "termination": "CaPdPtGe2, with CaPdPtGe2 at 2.16 Å beneath it as cut"}, "method": {"name": "r²SCAN on a slab", "program": "dft", "known_error": "In our r²SCAN tests, work functions were 0.2 eV too low on average and up to 0.7 (37 faces of 16 crystals), and five elements' mean surface energies within 21% of measurement; compounds' are untested."}, "notes": ["The surface stress is rough: in our test on one face of a metal, it went from 0.8 to 1.9 N/m with the mesh and the thickness.", "The cut breaks 13.8 Ca–Ge (3.29 to 3.30 Å), 9.2 Ca–Pt (3.29 Å), 4.6 Ca–Pd (3.34 Å), 4.6 Pd–Ge (2.52 Å), 4.6 Pd–Pd (3.06 Å) and 4.6 Pt–Ge (2.51 Å) bonds per nm², for the two new faces together.", "The slab is bare and stoichiometric. A learned potential (PET-OMat) chose its cut and starting positions, from which r²SCAN relaxed it. A reconstruction may have been missed, and no other thickness was tried.", "The values leave out spin–orbit coupling."], "values": {"surface_energy_J_per_m2": 0.98, "work_function_eV": 4.04, "tensile_surface_stress_averaged_over_directions_N_per_m": 1.0, "outer_atoms_move_out_from_slab_middle_A": {"Ca": -0.23, "Pd": -0.48, "Pt": -0.04, "Ge": {"least": 0.04, "greatest": 0.2}}}, "structure": {"origin_choice": 2, "cell": {"a": 4.323, "c": 10.055}, "sites": [["Ca", "2c", 0.25, 0.25, 0.2529], ["Pd", "2a", 0.75, 0.25, 0], ["Pt", "2c", 0.25, 0.25, 0.6267], ["Ge", "2b", 0.75, 0.25, 0.5], ["Ge", "2c", 0.25, 0.25, 0.8718]], "relaxed_in": "r²SCAN", "starting_structure": "a guess, made by putting other elements into another crystal's structure, and relaxing or resizing it with learned potentials", "slab": {"atoms": 30, "thickness_A": 13.0, "surface_cell": {"a": 4.32, "b": 10.05, "gamma": 90.0}}}, "ground_state": {"method": "r²SCAN", "program": "dft", "energy_above_hull_meV_per_atom": 0, "magnetic_order": "none"}, "run_times": {"this_property": ["The learned potential PET-OMat, first guess at the structure, which DFT may not use (10 atoms): 10 s on 4 vCPUs (AMD EPYC).", "The learned potential PET-OMat, screening and relaxations of candidate slabs, 4 runs (at most 112 atoms): from 32 s (1 face) to 5.3 min (13 faces) on 16 vCPUs, summing to 7.7 min.", "r²SCAN relaxation in a fixed cell, 4 runs (cell with vacuum): from 25 s (20 atoms, 81 k-points, 4 steps) to 55 s (30 atoms, 36 k-points, 5 steps) on 16 vCPUs, summing to 2.8 min.", "r²SCAN single point, 7 runs: from 13 s (10 atoms, 1,183 k-points) to 88 s (30 atoms, 65 k-points, cell with vacuum) on 16 vCPUs (Intel Xeon), summing to 5.6 min.", "Together these used 4.3 vCPU-hours.", "These runs were for 4 cuts of its faces together."]}}